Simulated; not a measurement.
{"formula": "CaCuVTe3", "space_group": "P2_1/m", "property": "relaxed structure and formation energy", "method": {"name": "r²SCAN+rVV10", "program": "dft"}, "notes": ["The values with spin–orbit coupling rest on a further run, with no atom moved and the spins started along c. All the others leave it out.", "The hull is built from a list of measured and predicted phases of these elements, in the same method. Most of those were relaxed by a learned potential and then loosely by DFT, which in a few left the potential's cell as it was.", "In our tests the cohesive energies of 22 transition metals missed by 0.4 eV per atom on average, and a compound carries its elements' errors in proportion.", "The states at the Fermi level are averaged over about 0.1 eV.", "A label such as Te1 counts that element's sites, in the structure's order.", "Our list of phases has no other structure of this formula, so none was compared.", "r²SCAN+rVV10 can give a metal moments that are too large, or that the real one lacks, and can choose the wrong order."], "structure": {"cell": {"a": 8.059, "b": 4.083, "c": 9.47, "beta": 104.55}, "sites": [["Ca", "2e", 0.2051, 0.25, 0.2582], ["Cu", "2e", 0.0762, 0.25, 0.5825], ["V", "2e", 0.6807, 0.25, 0.1701], ["Te", "2e", 0.0967, 0.25, 0.8603], ["Te", "2e", 0.564, 0.25, 0.86], ["Te", "2e", 0.7399, 0.25, 0.4691]], "relaxed_in": "r²SCAN+rVV10", "before_relaxation": {"source": "a calculated one from the Open Quantum Materials Database", "space_group": "P2_1/m", "cell": {"a": 7.842, "b": 4.082, "c": 9.707, "beta": 104.46}, "sites": [["Ca", "2e", 0.2213, 0.25, 0.2775], ["Cu", "2e", 0.0751, 0.25, 0.589], ["V", "2e", 0.6849, 0.25, 0.1715], ["Te", "2e", 0.0868, 0.25, 0.8599], ["Te", "2e", 0.5664, 0.25, 0.8695], ["Te", "2e", 0.7276, 0.25, 0.4611]]}}, "values": {"formation_energy_eV_per_atom": -0.834, "energy_above_hull_meV_per_atom": 82, "cohesive_energy_eV_per_atom": 3.97, "band_gap_eV": 0.0, "states_at_fermi_level_per_eV_per_atom": 0.48, "unenhanced_sommerfeld_coefficient_mJ_per_K2_per_mol_of_atoms": 1.13, "density_g_per_cm3": 5.92, "volume_Å3_per_atom": 25.13, "magnetic_order": "ferromagnetic", "kind_of_order_is_decided_in_this_method": true, "net_moment_μB_per_formula_unit": 2.04, "formation_energy_with_spin_orbit_eV_per_atom": -0.828, "band_gap_with_spin_orbit_eV": 0.0, "states_at_fermi_level_with_spin_orbit_per_eV_per_atom": 0.52, "dimensions_of_bonding": 3, "is_polar": false, "nearest_neighbours_Å": {"Cu–Te": 2.59, "V–Te": 2.75, "Ca–Te": 3.15}, "neighbours": {"Ca": "7 Te (6 at 3.15 to 3.23 and 1 at 3.65 Å) and 3 Cu (1 at 3.48 and 2 at 3.65 Å) [1 more Te at 4.27 Å]", "Cu": "4 Te (1 at 2.59, 2 at 2.64 and 1 at 2.65 Å) and 2 Cu at 2.67 Å [CuTe₄ tetrahedron, angles 101 to 119°]", "V": "6 Te at 2.75 to 2.85 Å [VTe₆ octahedron, angles 82 to 99°]", "Te1": "1 Cu at 2.59 Å, 2 V at 2.78 Å and 3 Ca (2 at 3.16 and 1 at 3.65 Å)", "Te2": "3 V (2 at 2.80 and 1 at 2.85 Å) and 2 Ca at 3.15 Å", "Te3": "3 Cu (2 at 2.64 and 1 at 2.65 Å), 1 V at 2.75 Å and 2 Ca at 3.23 Å"}, "shortest_distances_of_other_pairs_Å": {"Cu–V": 3.34}, "lowest_mixture_of_other_formulas": [{"formula": "VTe2", "space_group": "Pa-3", "share_of_atoms": 0.5, "formation_energy_eV_per_atom": -0.547, "structure_is_by_analogy": true}, {"formula": "CaTe", "space_group": "Fm-3m", "share_of_atoms": 0.333, "formation_energy_eV_per_atom": -1.927, "structure_is_from": "the Materials Project"}, {"formula": "Cu", "share_of_atoms": 0.167}], "energy_above_that_mixture_meV_per_atom": 82}, "notes_on_the_results": {"notes": ["DFT reaches this structure both by itself and after a learned potential has taken the relaxation's first steps. No distortion of lower symmetry was looked for, except any that an order of spins or orbitals brings, so the crystal may be unstable against one.", "Through its 7 Te, Ca shares faces with 2 Ca, edges with 2 Ca, 3 Cu and 4 V, and corners with 3 Cu and 6 V. Through its 4 Te, Cu shares edges with 3 Ca, 2 Cu and 2 V, and corners with 3 Ca, 2 Cu (Cu–Te–Cu 101°) and 1 V. Through its 6 Te, V shares edges with 4 Ca, 2 Cu and 4 V, and corners with 6 Ca and 1 Cu.", "The formation energy is relative to fcc Ca, fcc Cu, bcc V and trigonal Te."], "on_the_method": {"known_error": "On compounds with a large volume per atom in our tests, it missed measured formation enthalpies by 0.06 eV per atom and volumes by 1.7% on average. Its competing phases and elements may have used any of our builds. Put on one zero, their energies agreed within 0.13 meV per atom in nine of ten, but about one magnetic run in fifty ended in another state."}}, "run_times": {"relaxation_and_ground_state": ["The learned potential PET-OMat, first guess at the structure, which DFT may not use (12 atoms): 10 s on 4 vCPUs (Intel Xeon).", "r²SCAN+rVV10 single point, 2 runs (12 atoms, 36 k-points, spin-polarised): 22 to 23 s each on 4 vCPUs (AMD EPYC).", "r²SCAN+rVV10 single point, 18 runs: from 7 s (12 atoms, 120 k-points, light settings) to 1.8 min (48 atoms, 80 k-points, spin-polarised) on 16 vCPUs (AMD EPYC), summing to 11 min.", "r²SCAN+rVV10 relaxation, 2 runs (12 atoms, spin-polarised): 19 s (48 k-points, 6 steps) and 30 s (120 k-points, 7 steps) on 16 vCPUs (AMD EPYC).", "r²SCAN+rVV10 single point with band energies, 2 runs (12 atoms, 320 k-points, spin-polarised): 35 s (bands at 19 k-points) and 54 s (bands at 216 k-points) on 16 vCPUs (AMD EPYC).", "r²SCAN+rVV10 single point with density of states (12 atoms, 72 k-points, 576-point k-mesh for the density of states, spin-polarised): 41 s on 16 vCPUs (AMD EPYC).", "r²SCAN+rVV10+SOC single point with density of states (12 atoms, 72 k-points, 576-point k-mesh for the density of states): 99 s on 16 vCPUs (AMD EPYC).", "Together these used 4.2 vCPU-hours."]}}